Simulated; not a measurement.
{"formula": "TiO2", "space_group": "I4_1/amd", "property": "the optical frequencies, with the atoms that move in each", "method": {"name": "lattice dynamics at Γ, starting from the crystal as relaxed in r²SCAN+D3", "program": "our DFT code", "run_in": "r²SCAN+D3", "as_run": ["Our DFT code calculated the vibrations at Γ by perturbation theory in r²SCAN+D3, for the relaxed crystal."], "in_general": "The harmonic frequencies at the zone centre of the primitive cell are calculated in the ground state's own method and magnetic order, for a metal or an insulator. They leave out the longitudinal shift, anharmonicity and the rest of the zone, so they can't show that a crystal is stable. Against 15 or more crystals' measurements, r²SCAN's and HSE06's highest frequency was typically 2 or 3% off, more if soft. Our DFT code gives the force constants, or VASP the forces on displaced atoms, from which our own scripts take them. The scripts impose the crystal's symmetry and the acoustic sum rule, and find the modes."}, "notes": ["Our DFT code calculated the vibrations at Γ by perturbation theory in r²SCAN+D3, for the relaxed crystal."], "values": {"lowest_optical_vibration_at_Γ_in_cm⁻¹": 142, "highest_vibration_at_Γ_without_the_longitudinal_shift_in_cm⁻¹": 636}, "structure": {"origin_choice": 2, "cell": {"a": 3.773, "c": 9.531}, "sites": [["Ti", "4a", 0, 0.75, 0.125], ["O", "8e", 0, 0.25, 0.0829]], "relaxed_in": "r²SCAN+D3", "starting_structure": "a measured one from the Crystallography Open Database"}, "notes_on_the_results": {"notes": ["Optical vibrations at Γ in cm⁻¹, each with the element that has the largest share of its kinetic energy: 142 (×2, 99% Ti), 182 (×2, 100% O), 241 (×2, 62% O), 342 (60% O), 388 (99% Ti), 434 (×2, 98% O), 509 (99% O), 526 (100% O), 552 (100% O), 636 (×2, 100% O). In a polar crystal these are the transverse frequencies.", "Each element's frequency in cm⁻¹, if one of its atoms moved in every primitive cell, all in step, with the other atoms held, as a root mean square over sites and directions: Ti 221 and O 430. That leaves out the forces between an atom and its own copies, the nearest 3.8 Å away, so an atom that moved alone could be far faster. The root mean square of all the frequencies at Γ, with the three acoustic ones as zero, is 374 cm⁻¹."]}, "run_times": {"this_calculation": ["Our DFT code, r²SCAN+D3 DFPT Γ-point phonons with their ground state (6 atoms, 200 k-points): 21 s on 4 vCPUs (Intel Xeon)."]}}